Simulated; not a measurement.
{"formula": "K6AlTe4Cl", "space_group": "P6_3mc", "property": "electric field gradients and quadrupole couplings", "method": {"name": "r²SCAN+rVV10", "program": "dft", "known_error": "In our tests on 74 crystals, 83 quadrupole couplings of various elements lay typically 10% from the measured ones, and within 25% four times in five, though small ones can be far off."}, "notes": ["The gradients are for atoms at rest. Vzz is the tensor's principal value of largest size. A coupling is the size of eQVzz/h, for the isotope's tabulated quadrupole moment Q (Stone, IAEA, INDC(NDS)-0833, 2021). A site's number counts its element's sites in the structure's order.", "Spin–orbit coupling is left out, which can move the gradients at and beside Te. In our tests it moved some heavy elements' by next to nothing, and Bi's in Bi₂Se₃ by over half.", "The remaining notes are on the crystal's structure and ground state.", "The gap in r²SCAN+rVV10 is typically 20 to 30% too narrow, by our tests.", "With spin–orbit coupling a gap in r²SCAN+rVV10 is usually too narrow, so it needn't be nearer the real one than the gap without."], "caution": "Some of these results are doubtful; see the notes after them.", "structure": {"cell": {"a": 11.092, "c": 7.956}, "sites": [["K", "6c", 0.1257, 0.8743, 0], ["K", "6c", 0.4787, 0.5213, 0.2984], ["Al", "2b", "1/3", "2/3", 0.6863], ["Te", "2b", "1/3", "2/3", 0.0181], ["Te", "6c", 0.2032, 0.7968, 0.5843], ["Cl", "2a", 0, 0, 0.2573]], "relaxed_in": "r²SCAN+rVV10", "starting_structure": "a guess, made by putting other elements into another crystal's structure, and relaxing or resizing it with learned potentials"}, "values": {"sites": {"K1": {"Vzz_1e21_V_per_m2": -0.59, "asymmetry": 0.93, "isotope": "39K", "quadrupole_coupling_size_MHz": 0.856, "highest_NQR_line_MHz": 0.485}, "K2": {"Vzz_1e21_V_per_m2": -1.15, "asymmetry": 0.69, "isotope": "39K", "quadrupole_coupling_size_MHz": 1.68, "highest_NQR_line_MHz": 0.903}, "Al": {"Vzz_1e21_V_per_m2": 0.169, "asymmetry": 0.0, "isotope": "27Al", "quadrupole_coupling_size_MHz": 0.599, "highest_NQR_line_MHz": 0.18}, "Te1": {"Vzz_1e21_V_per_m2": 19.5, "asymmetry": 0.0}, "Te2": {"Vzz_1e21_V_per_m2": 23.2, "asymmetry": 0.21}, "Cl": {"Vzz_1e21_V_per_m2": 0.157, "asymmetry": 0.0, "Vzz_axis": "along c", "isotope": "35Cl", "quadrupole_coupling_size_MHz": 0.309, "highest_NQR_line_MHz": 0.155}}}, "ground_state": {"method": "r²SCAN+rVV10", "program": "dft", "energy_above_hull_meV_per_atom": 0, "magnetic_order": "none"}, "notes_on_the_results": {"notes": ["By Löwdin's projections, Cl's p orbital along the axis of Vzz holds 1.93 electrons, and the two across it 1.94 each on average. These counts move charge from anions to cations, so they compare only between sites with like neighbours, and to about 0.03 electron. In our tests an imbalance of under 0.2 electron followed the gradient poorly.", "Where the asymmetry is near 1, Vzz's sign and axis say little."]}, "run_times": {"this_property": ["r²SCAN+rVV10 single point with electric field gradients (24 atoms, 80 k-points): 16 s on 16 vCPUs (AMD EPYC).", "r²SCAN+rVV10 single point (24 atoms, 80 k-points): 33 s on 16 vCPUs (Intel Xeon).", "Together these used 13 vCPU-minutes."]}}